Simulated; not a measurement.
{"formula": "Mg3Ru2IrSn3", "space_group": "P-62m", "property": "Mössbauer parameters", "of": {"nucleus": "99Ru"}, "method": {"name": "r²SCAN", "program": "dft", "known_error": "In our tests its isomer shifts missed 11 measured ones by 0.06 mm/s on average, of a range of 1.9."}, "notes": ["The parameters are for atoms at rest. Velocities are for the γ ray of 89.4 keV. The coupling is eQVzz, for the excited level's tabulated quadrupole moment Q of +231 mb (Stone, IAEA, INDC(NDS)-0833, 2021).", "The isomer shift is against Ru metal, from the density at the nucleus by a straight line that is fitted to the measured shifts of 11 sites. Four of those are complex ions, which we calculated in salts of our own choice. We haven't compared this nucleus's calculated couplings with measured ones.", "Spin–orbit coupling is left out, which can move the gradients at and beside Ir and Sn. In our tests it moved some heavy elements' by next to nothing, and Bi's in Bi₂Se₃ by over half."], "values": {"sites": {"Ru": {"isomer_shift_mm_per_s": -0.63, "quadrupole_coupling_mm_per_s": 0.39, "Vzz_1e21_V_per_m2": 4.97, "asymmetry": 0, "Vzz_axis": "along c"}}}, "structure": {"cell": {"a": 7.477, "c": 3.251}, "sites": [["Mg", "3f", 0.2755, 0, 0], ["Ru", "2c", "1/3", "2/3", 0], ["Ir", "1b", 0, 0, 0.5], ["Sn", "3g", 0.6217, 0, 0.5]], "relaxed_in": "r²SCAN", "starting_structure": "a calculated one from the Alexandria database"}, "ground_state": {"method": "r²SCAN", "program": "dft", "energy_above_hull_meV_per_atom": 113, "magnetic_order": "none"}, "notes_on_the_results": {"notes": ["By Löwdin's projections, Ru's d orbitals hold 7.80 electrons, and dxy + dx²−y² − (dxz + dyz)/2 − dz² is +0.34, with z along the axis of Vzz. These counts move charge from anions to cations, so they compare only between sites with like neighbours, and to about 0.03 electron. A positive imbalance makes Vzz more positive, but uneven p orbitals, which aren't counted, often outweigh it."]}, "run_times": {"this_property": ["r²SCAN single point with electric field gradients (9 atoms, 3,025 k-points): 12 s on 16 vCPUs (AMD EPYC).", "r²SCAN single point with electric field gradients (9 atoms, 1,620 k-points): 56 s on 4 vCPUs (Intel Xeon).", "r²SCAN single point (9 atoms, 735 k-points): 40 s on 4 vCPUs (Intel Xeon).", "Together these used 9.6 vCPU-minutes."]}}